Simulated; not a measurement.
{"formula": "La6FeGe2S14", "space_group": "P3", "property": "phonon spectrum", "method": {"name": "harmonic phonons by finite displacements in r²SCAN", "program": "The DFT code for the forces and phonopy 4.13 for the interpolation, with our own scripts for the force constants and sums", "known_error": "In our tests of r²SCAN on magnetic insulators, mostly with a U, the highest optical frequency at Γ, without any longitudinal shift, was typically 1% from the measured one and at worst 35% (17 crystals), and the entropy, which lacks the spins' part, up to 22% too low (4)."}, "notes": ["The force constants are from frozen waves at 8 distinct wavevectors, on a superlattice that is at least 11 Å across.", "Its magnetic state has less symmetry than its space group, as has any distortion that comes with it, which can split modes, and where it makes two kinds of one named point, the softer is listed.", "The LO–TO splitting is from Born charges and ε∞ found by perturbation theory with PBEsol+U, on the crystal as relaxed in PBEsol+U, with a U of 3.5 eV on Fe, so the longitudinal modes and the highest frequency are less sure than the rest.", "The optical frequencies at Γ are without the shift of the longitudinal modes.", "The sums over the modes are given whether or not the crystal survives to each temperature, and leave out anharmonicity, thermal expansion and the spins' part.", "An instability between the calculated wavevectors could be missed, as could a weak one to a uniform strain.", "The Debye temperature is that of a Debye spectrum with the same mean frequency, and can lie far from the usual one, which rests on the sound waves.", "The dispersion's lines are in the reciprocal axes of the conventional cell, and run from Γ up to the wave that doubles the primitive cell. A point with * is interpolated, which is least sure for the lowest branches, and can make a real mode imaginary. At ζ = 0 the longitudinal modes have their shift for that direction. The moments make some equivalent directions unlike. Each line is only one of those, and its indices don't say which.", "The remaining notes are on the crystal's structure and ground state.", "r²SCAN can choose the wrong magnetic order, or give one to a crystal that really has none."], "caution": "The crystal's structure or ground state is in some doubt; see the notes after the results.", "structure": {"cell": {"a": 10.355, "c": 5.854}, "sites": [["La", "3d", 0.1264, 0.3551, 0], ["La", "3d", 0.356, 0.2306, 0.4972], ["Fe", "1a", 0, 0, 0.7313], ["Ge", "1b", "1/3", "2/3", 0.585], ["Ge", "1c", "2/3", "1/3", 0.0785], ["S", "1b", "1/3", "2/3", 0.2126], ["S", "1c", "2/3", "1/3", 0.7066], ["S", "3d", 0.0837, 0.2403, 0.4973], ["S", "3d", 0.1075, 0.5853, 0.732], ["S", "3d", 0.2403, 0.1541, 0.9681], ["S", "3d", 0.5207, 0.1079, 0.2267]], "relaxed_in": "r²SCAN", "starting_structure": "a guess, made by putting other elements into another crystal's structure, and relaxing or resizing it with learned potentials"}, "values": {"has_imaginary_modes": false, "highest_frequency_cm-1": 433, "optical_frequencies_at_gamma_cm-1": [53, 56, 72, 75, 78, 82, 85, 86, 87, 98, 99, 103, 105, 108, 114, 115, 116, 120, 122, 129, 135, 140, 144, 148, 150, 153, 160, 160, 163, 170, 172, 173, 173, 180, 182, 189, 195, 198, 206, 206, 207, 208, 210, 216, 220, 235, 246, 250, 253, 254, 257, 258, 261, 274, 290, 294, 299, 302, 363, 365, 370, 371, 385, 385, 423, 425], "highest_longitudinal_frequency_at_gamma_cm-1": 433, "frequencies_at_zone_boundary_cm-1": {"M": [30, 43, 49, 52, 54, 71, 76, 77, 80, 86, 88, 89, 92, 95, 96, 102, 106, 108, 114, 118, 119, 123, 130, 136, 138, 143, 150, 154, 155, 160, 164, 167, 172, 173, 175, 176, 178, 179, 191, 194, 196, 206, 207, 209, 209, 215, 219, 223, 237, 245, 248, 251, 255, 257, 262, 276, 287, 295, 297, 299, 308, 363, 365, 371, 383, 386, 389, 423, 425], "L": [58, 62, 65, 68, 69, 72, 73, 77, 80, 83, 86, 87, 88, 94, 96, 108, 112, 114, 115, 118, 122, 126, 133, 137, 139, 147, 150, 153, 156, 159, 160, 166, 169, 173, 174, 179, 182, 186, 190, 193, 194, 203, 206, 213, 214, 216, 218, 230, 241, 246, 248, 250, 254, 258, 264, 273, 277, 293, 296, 303, 303, 365, 366, 375, 377, 379, 380, 428, 430], "A": [59, 62, 64, 66, 72, 74, 74, 79, 80, 82, 86, 87, 90, 97, 101, 102, 103, 112, 116, 118, 122, 124, 126, 133, 137, 152, 153, 154, 161, 162, 163, 166, 167, 170, 171, 181, 183, 187, 190, 191, 194, 199, 205, 216, 217, 217, 218, 225, 244, 251, 251, 255, 258, 263, 263, 264, 271, 292, 295, 302, 303, 365, 367, 375, 375, 379, 379, 429, 430]}, "dispersion_cm-1": {"(ζ, 0, 0)": {"ζ = 0": [0, 0, 0, 53, 56, 72, 75, 78, 82, 85, 86, 87, 98, 99, 103, 105, 108, 115, 116, 116, 120, 122, 129, 137, 142, 145, 149, 151, 153, 160, 160, 164, 170, 172, 173, 179, 181, 188, 189, 195, 198, 206, 207, 208, 208, 210, 218, 224, 235, 246, 251, 254, 257, 258, 261, 274, 281, 290, 294, 299, 314, 363, 365, 371, 383, 385, 386, 423, 425], "ζ = 1/4*": [24, 26, 39, 52, 65, 68, 71, 76, 79, 84, 88, 89, 94, 98, 101, 103, 106, 111, 114, 117, 121, 123, 128, 138, 140, 143, 150, 154, 155, 158, 161, 164, 171, 172, 174, 177, 179, 187, 190, 194, 196, 206, 207, 208, 209, 213, 218, 224, 236, 246, 249, 254, 256, 258, 261, 273, 284, 292, 296, 299, 313, 363, 365, 371, 383, 386, 388, 423, 425], "ζ = 1/2": [41, 43, 48, 52, 66, 70, 74, 76, 80, 83, 87, 89, 93, 94, 98, 99, 107, 107, 110, 118, 121, 124, 130, 135, 139, 145, 148, 152, 157, 160, 164, 167, 171, 172, 173, 176, 177, 184, 191, 192, 196, 206, 208, 208, 209, 215, 219, 224, 237, 245, 247, 253, 255, 256, 261, 274, 287, 294, 296, 300, 312, 363, 365, 371, 382, 386, 389, 423, 425]}, "(ζ, ζ, 0)": {"ζ = 0": [0, 0, 0, 53, 56, 72, 75, 78, 82, 85, 86, 87, 98, 99, 103, 105, 108, 114, 115, 117, 120, 122, 129, 139, 142, 144, 148, 150, 153, 160, 160, 163, 170, 172, 173, 180, 180, 188, 190, 195, 198, 206, 207, 208, 208, 210, 216, 226, 235, 246, 250, 253, 257, 258, 261, 274, 281, 290, 294, 299, 316, 363, 365, 371, 384, 385, 386, 423, 425], "ζ = 1/3*": [41, 44, 53, 55, 58, 60, 77, 80, 82, 86, 88, 90, 94, 96, 97, 99, 103, 108, 109, 117, 120, 123, 132, 134, 142, 144, 148, 149, 159, 161, 165, 167, 168, 174, 175, 177, 178, 181, 188, 193, 195, 207, 208, 208, 209, 215, 219, 224, 238, 246, 247, 252, 255, 258, 260, 274, 289, 294, 297, 303, 307, 363, 365, 371, 384, 387, 388, 423, 425], "ζ = 1/2": [30, 43, 49, 52, 54, 71, 76, 77, 80, 86, 88, 89, 92, 95, 96, 102, 106, 108, 114, 118, 119, 123, 130, 136, 138, 143, 150, 154, 155, 160, 164, 167, 172, 173, 175, 176, 178, 179, 191, 194, 196, 206, 207, 209, 209, 215, 219, 223, 237, 245, 248, 251, 255, 257, 262, 276, 287, 295, 297, 299, 308, 363, 365, 371, 383, 386, 389, 423, 425]}, "(0, 0, ζ)": {"ζ = 0": [0, 0, 0, 54, 56, 72, 75, 78, 82, 85, 86, 87, 98, 99, 103, 105, 108, 114, 115, 117, 120, 122, 132, 135, 144, 145, 149, 153, 160, 160, 161, 170, 171, 172, 173, 180, 182, 189, 189, 197, 201, 206, 206, 207, 208, 211, 216, 220, 242, 248, 252, 254, 255, 258, 260, 273, 275, 290, 294, 299, 302, 363, 365, 370, 371, 385, 385, 425, 433], "ζ = 1/4*": [38, 40, 59, 62, 64, 68, 72, 76, 78, 84, 85, 88, 96, 97, 99, 104, 106, 114, 116, 121, 124, 125, 133, 134, 140, 147, 151, 153, 158, 161, 163, 167, 170, 172, 173, 179, 181, 186, 190, 192, 197, 206, 208, 210, 211, 214, 219, 220, 244, 250, 251, 255, 257, 259, 263, 269, 273, 290, 297, 300, 302, 363, 366, 371, 373, 382, 383, 427, 432], "ζ = 1/2": [59, 62, 64, 66, 72, 74, 74, 79, 80, 82, 86, 87, 90, 97, 101, 102, 103, 112, 116, 118, 122, 124, 126, 133, 137, 152, 153, 154, 161, 162, 163, 166, 167, 170, 171, 181, 183, 187, 190, 191, 194, 199, 205, 216, 217, 217, 218, 225, 244, 251, 251, 255, 258, 263, 263, 264, 271, 292, 295, 302, 303, 365, 367, 375, 375, 379, 379, 429, 430]}}, "density_of_states": {"bin_width_cm-1": 25, "percent_of_modes": [0, 2, 8, 11, 10, 8, 12, 9, 9, 5, 7, 5, 3, 0, 4, 4, 0, 3]}, "mean_frequency_cm-1": 191, "mean_frequency_by_element_cm-1": {"La": 107, "Fe": 126, "Ge": 213, "S": 228}, "debye_temperature_of_the_mean_frequency_K": 366, "widest_gap_cm-1": 47, "branch_groups": [{"branches": 61, "range_cm-1": [0, 316], "kinetic_energy_percent": {"S": 59, "La": 29}}, {"branches": 6, "range_cm-1": [363, 389], "kinetic_energy_percent": {"S": 78, "Ge": 21}}, {"branches": 2, "range_cm-1": [423, 433], "kinetic_energy_percent": {"S": 70, "Ge": 30}}], "zero_point_energy_meV_per_atom": 35.5, "vibrational_free_energy_meV_per_atom": {"50 K": 35, "100 K": 31, "200 K": 14, "298 K": -14, "600 K": -142, "1000 K": -371}, "vibrational_entropy_J_per_K_mol_atoms": {"50 K": 3.3, "100 K": 10.5, "200 K": 22.9, "298 K": 31.7, "600 K": 48.4, "1000 K": 61.0}, "isochoric_heat_capacity_J_per_K_mol_atoms": {"50 K": 6.6, "100 K": 14.4, "200 K": 20.9, "298 K": 22.9, "600 K": 24.4, "1000 K": 24.7}, "isochoric_specific_heat_at_298_K_J_per_g_K": 0.355, "mean_on_site_force_constant_N_per_m": {"La": 114, "Fe": 59, "Ge": 268, "S": 113}, "rms_displacement_along_one_axis_at_298_K_Å": {"La": 0.091, "Fe": 0.112, "Ge": 0.087, "S": 0.097}, "rms_displacement_along_one_axis_at_0_K_Å": {"La": 0.037, "Fe": 0.052, "Ge": 0.041, "S": 0.053}, "rms_displacement_by_axis_at_298_K_Å": {"La": {"c": 0.094, "perpendicular to c": 0.09}, "Fe": {"c": 0.128, "perpendicular to c": 0.103}, "Ge": {"c": 0.077, "perpendicular to c": 0.092}, "S": {"c": 0.096, "perpendicular to c": 0.098}}}, "ground_state": {"method": "r²SCAN", "program": "dft", "energy_above_hull_meV_per_atom": 0, "magnetic_order": "ferromagnetic", "kind_of_order_is_decided_in_this_method": false}, "notes_on_the_results": {"notes": ["The zone's boundary is listed only where a wave doubles the cell. The softest mode there has 63% of its kinetic energy on La and 28% on S, and moves the atoms mostly perpendicular to c.", "The forces are those of its calculated ferromagnetic order at 0 K.", "The remaining notes are on the crystal's structure and ground state.", "The magnetic order is undecided, since the lowest states are too close to rank with confidence.", "A distortion to a lower symmetry strains the crystal by up to 0.5% and shifts atoms by up to 0.04 Å, which is averaged out in the structure that is given.", "Without a U, the gap in r²SCAN of a compound with moments on an open d shell can be several times too narrow."]}, "run_times": {"this_property": ["r²SCAN single point, 622 runs (spin-polarised): from 64 s (23 atoms, 96 k-points) to 9.2 min (46 atoms, 48 k-points) on 16 vCPUs, summing to 43 h.", "PBEsol+U single point, 2 runs (23 atoms, 24 k-points, spin-polarised): 25 to 38 s each on 16 vCPUs (AMD EPYC).", "PBEsol+U single point, 2 runs (23 atoms, 12 k-points, spin-polarised, light settings): 33 to 36 s each on 4 vCPUs (AMD EPYC).", "PBEsol+U search for the lowest filling of the orbitals, 2 runs (23 atoms, 8 k-points, spin-polarised, light settings): 33 to 63 s each on 4 vCPUs (AMD EPYC).", "PBEsol+U relaxation, 2 runs (23 atoms, spin-polarised): 50 s (24 k-points, 7 steps) and 81 s (96 k-points, 2 steps) on 16 vCPUs (AMD EPYC).", "PBEsol+U single point with band energies, 3 runs (23 atoms, 96 k-points, spin-polarised): from 67 s (bands at 17 k-points) to 1.8 min (bands at 39 k-points) on 16 vCPUs (AMD EPYC), summing to 4.1 min.", "PBEsol+U DFPT permittivity and Born charges with their ground state (23 atoms, 36 k-points, 288-point k-mesh for the field's response in a reduced basis, spin-polarised): 13 min on 32 vCPUs (Intel Xeon).", "phonopy, phonon spectrum and thermal properties from given force constants (23 atoms): 9 s on 4 vCPUs (AMD EPYC).", "phonopy, phonon density of states from given force constants (23 atoms): 4 s on 4 vCPUs (AMD EPYC).", "phonopy, phonon dispersion from given force constants (23 atoms): 2 s on 4 vCPUs (AMD EPYC).", "Together these used 701 vCPU-hours."]}}